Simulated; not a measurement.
{"material": "P6₃/mmc Zr(10-10) on C2/m Ni₃Sn₄(100)", "family": "joints between two conductors", "design": {"substrate": "Ni3Sn4", "film": "Zr", "fit": 1}, "method": "One abrupt interface between two stoichiometric slabs in vacuum, at 0 K, with the film strained to the substrate. Indices are on the axes of each space group's standard setting. Each crystal was relaxed beforehand in r²SCAN+rVV10 in VASP. The learned potential PET-MAD ranked its faces and endings, and with D3 chose the arrangement, and but for magnetic metals and some other magnets set the film's thinning and inner displacements and each slab's far face, which DFT holds as they are. r²SCAN+rVV10 in our DFT code (PAW, 480 eV, dipole correction) relaxed up to 6 Å on each side of the interface, and the same atoms of each slab alone, for up to three pairs of endings. The values are those of the pair with the highest work of separation less the cost of its two cuts, which is the potential's less what the bare slabs gain in DFT. That pair's bare substrate is then looked up in a table, made once beforehand, of the slabs that this library's calculations relaxed for the same cut of that face. The lowest in the same cell and on the same k-mesh is taken, unless one on another mesh, or in a smaller cell that tiles this one, is clearly lower. Any with more paired anions is passed over. The table's slab is run as it stands, in this cell and on this k-mesh, and here it's 0.39 J/m² lower than the search's own. So the work of separation, the substrate's bare levels and the contact potential are that slab's. The bare film is the search's own, and may not be its lowest.", "check_against_measurements": {"summary": "The works were compared with published values for 30 pairs. The 6 pairs of solid elements, whose values rest on estimated surface energies, were 0.27 J/m² off (root mean square), but the 24 of a metal on a carbide, nitride or boride, mostly measured as liquid drops and then raised by 28% (the median by which the solid metals' calculated surface energies exceed their liquids' measured surface tensions), were 1.3 J/m² too high on average, and their differences hardly beat predicting none (1.15 against 1.26 J/m²). The work functions of 41 faces, nearly all of elements, were 0.31 eV off, and 0.11 eV too low on average. Works between other compounds, and the distance, are unchecked. About a fifth of the library was added after this comparison: most of its magnets, ordered alloys and semimetals, every crystal of over 24 atoms, and those with Pr, Nd or a noble gas.", "properties": {"work of separation": {"bar": "missed, with an error in a change of 1.18 J/m², against a bar of 0.45 and 1.44 for predicting no change", "least_change_taken_as_resolved": "1.45 J/m²"}, "contact potential": {"bar": "missed, with an error in a change of 0.41 eV, against a bar of 0.30 and 0.82 for predicting no change", "least_change_taken_as_resolved": "0.45 eV"}}}, "warnings": ["Nothing tests how far the two crystals would react in time, or whether this interface could be grown. Other faces, endings or oxygen contents can give very different values."], "caution": "Some of these results are doubtful; see the notes after them.", "substrate": {"formula": "Ni3Sn4", "space_group": "C2/m", "lattice_lengths_A": [12.135, 4.041, 5.201], "face": "(100)", "cells_in_the_ending": 1, "outer_planes_before_relaxing": "Ni, Sn at 0.8 Å, Sn at 2.0 Å, Ni at 2.5 Å", "on_the_relaxed_bare_face": "each element's outermost atom lies at a depth of 0.0 Å for Ni and 0.4 Å for Sn", "bare_work_function_eV": 4.38}, "film": {"formula": "Zr", "space_group": "P6_3/mmc", "lattice_lengths_A": [3.236, 3.236, 5.14], "face": "(10-10)", "cells_in_the_ending": 1, "outer_planes_before_relaxing": "Zr, Zr at 0.9 Å, Zr at 2.8 Å", "note": "The lattice lengths are the unstrained crystal's, and the bare levels the strained film's.", "bare_work_function_eV": 3.86}, "fit": "5 cells of Zr(10-10) on 4 of Ni₃Sn₄(100), with [0001] along [001], in 84.1 Å² and 106 atoms; the film is strained by +1.2% and −0.1% in the plane and −0.2% along its normal", "values": {"work_of_separation_J_per_m2": 3.66, "shortest_distance_across_A": 2.49, "contact_potential_eV": -0.52}, "standard_errors": {}, "definitions": {"work_of_separation_J_per_m2": "The energy to part the interface into two relaxed slabs, with the film still strained.", "shortest_distance_across_A": "The shortest distance between an atom of the substrate and one of the film.", "contact_potential_eV": "The film's work function less the substrate's, on the bare faces that join."}, "search": ["the learned potential PET-MAD, with D3's dispersion, relaxed 30 placings of 3 pairs of endings, and has a work of separation of 4.21 J/m² for this one, against its own bare slabs", "Ni₃Sn₄ ends, before relaxing and in one cell of its face, in Ni, Sn at 0.8 Å, Sn at 2.0 Å, Ni at 2.5 Å", "Zr ends, before relaxing and in one cell of its face, in Zr, Zr at 0.9 Å, Zr at 2.8 Å"], "other_endings": ["with Ni₃Sn₄ ending in Sn, Ni at 0.8 Å, Sn at 1.7 Å, Sn at 2.9 Å, the search's own cells rank 0.52 J/m² behind in the same DFT, and that pair was taken no further", "with Ni₃Sn₄ ending in Sn, Ni at 0.5 Å, Ni at 1.3 Å, Sn at 1.8 Å, the search's own cells rank 0.57 J/m² behind in the same DFT, and that pair was taken no further"], "bonding": "shortest distance across 2.49 Å (Zr–Ni, the film's atom first); contacts within 1.17 times their covalent radii and 0.7 Å of both atoms' shortest: Zr–Ni 17.8 per nm² at 2.49–3.18 Å, Zr–Sn 17.8 per nm² at 2.95–3.42 Å", "structure": {"cell_A": [[0.0, 5.201, 0.0], [-16.162, 0.0, 0.0], [0.0, 0.0, 38.4]], "symbols": "Sn Sn Ni Ni Sn Sn Ni Sn Sn Ni Ni Sn Sn Ni Sn Sn Ni Ni Sn Sn Ni Sn Sn Ni Ni Sn Sn Ni Sn Sn Ni Ni Sn Sn Ni Sn Sn Ni Ni Sn Sn Ni Sn Sn Ni Ni Sn Sn Ni Sn Sn Ni Ni Sn Sn Ni Zr Zr Zr Zr Zr Zr Zr Zr Zr Zr Zr Zr Zr Zr Zr Zr Zr Zr Zr Zr Zr Zr Zr Zr Zr Zr Zr Zr Zr Zr Zr Zr Zr Zr Zr Zr Zr Zr Zr Zr Zr Zr Zr Zr Zr Zr Zr Zr Zr Zr", "substrate_atoms": 56, "positions_from_the_learned_potential_A": [[-10.1, 0.59, 7.32], [-12.13, 3.58, 8.26], [-12.13, 1.03, 9.04], [-10.1, 4.71, 9.77], [-10.1, 2.15, 10.22], [-12.12, 4.99, 11.39], [-10.1, 3.62, 12.27], [-8.05, 2.23, 13.15], [-10.07, 5.12, 14.27], [-10.1, 2.54, 14.78], [-8.1, 1.01, 15.55], [-12.15, 3.69, 16.09], [-10.28, 1.4, 17.17], [-12.27, 0.05, 18.09], [-6.06, 0.59, 7.32], [-8.09, 3.58, 8.26], [-8.08, 1.03, 9.04], [-6.06, 4.71, 9.77], [-6.06, 2.15, 10.22], [-8.08, 4.99, 11.39], [-6.06, 3.62, 12.27], [-4.08, 2.22, 13.15], [-6.07, 5.1, 14.33], [-6.06, 2.54, 14.98], [-4.03, 1.02, 15.55], [-8.09, 3.63, 16.24], [-6.08, 1.27, 17.39], [-8.32, 0.14, 18.12], [-2.02, 0.59, 7.32], [-4.04, 3.58, 8.26], [-4.04, 1.03, 9.04], [-2.02, 4.71, 9.77], [-2.02, 2.15, 10.22], [-4.04, 4.99, 11.39], [-2.02, 3.62, 12.27], [-0.02, 2.22, 13.07], [-2.05, 5.12, 14.26], [-2.02, 2.56, 14.8], [-16.14, 1.05, 15.44], [-4.02, 3.63, 16.23], [-1.83, 1.41, 17.18], [-3.82, 0.17, 18.08], [-14.14, 0.59, 7.32], [-0.0, 3.58, 8.26], [-0.0, 1.03, 9.04], [-14.14, 4.71, 9.77], [-14.14, 2.15, 10.22], [-0.0, 4.99, 11.39], [-14.14, 3.62, 12.27], [-12.11, 2.23, 13.07], [-14.15, 5.13, 14.21], [-14.14, 2.56, 14.7], [-12.16, 1.05, 15.44], [-16.12, 3.7, 16.09], [-14.14, 1.45, 17.1], [-16.03, 0.06, 18.1], [-14.1, 0.67, 31.08], [-12.48, 3.28, 30.25], [-12.47, 0.68, 28.44], [-10.86, 3.28, 27.56], [-14.09, 0.67, 25.69], [-12.47, 3.27, 24.76], [-12.49, 0.6, 22.84], [-10.83, 3.18, 21.95], [-14.13, 0.37, 20.03], [-12.39, 2.92, 19.15], [-1.17, 0.67, 31.08], [-15.71, 3.28, 30.25], [-15.71, 0.68, 28.44], [-14.09, 3.28, 27.56], [-1.16, 0.67, 25.69], [-15.7, 3.27, 24.76], [-15.71, 0.63, 22.83], [-14.09, 3.14, 21.92], [-1.37, 0.59, 20.14], [-15.81, 2.96, 19.15], [-4.41, 0.67, 31.08], [-2.78, 3.28, 30.25], [-2.78, 0.68, 28.44], [-1.16, 3.28, 27.56], [-4.39, 0.67, 25.69], [-2.77, 3.27, 24.76], [-2.77, 0.69, 22.93], [-1.18, 3.25, 21.96], [-4.56, 1.02, 20.29], [-2.86, 3.34, 19.21], [-7.64, 0.67, 31.08], [-6.02, 3.28, 30.25], [-6.01, 0.68, 28.44], [-4.39, 3.28, 27.56], [-7.62, 0.67, 25.69], [-6.01, 3.27, 24.76], [-6.02, 0.78, 23.03], [-4.44, 3.46, 21.98], [-7.51, 0.94, 20.32], [-6.02, 3.79, 18.98], [-10.87, 0.67, 31.08], [-9.25, 3.28, 30.25], [-9.24, 0.68, 28.44], [-7.63, 3.28, 27.56], [-10.85, 0.67, 25.69], [-9.24, 3.27, 24.76], [-9.26, 0.67, 22.92], [-7.57, 3.42, 21.98], [-10.72, 0.49, 20.12], [-9.16, 3.23, 19.22]], "relaxed_positions_A": [[-10.1, 0.59, 7.32], [-12.13, 3.58, 8.26], [-12.13, 1.03, 9.04], [-10.1, 4.71, 9.77], [-10.1, 2.15, 10.22], [-12.12, 4.99, 11.39], [-10.1, 3.62, 12.27], [-8.05, 2.23, 13.15], [-10.07, 5.13, 14.27], [-10.11, 2.56, 14.78], [-8.08, 1.05, 15.57], [-12.14, 3.7, 16.11], [-10.27, 1.43, 17.18], [-12.25, 0.06, 18.12], [-6.06, 0.59, 7.32], [-8.09, 3.58, 8.26], [-8.08, 1.03, 9.04], [-6.06, 4.71, 9.77], [-6.06, 2.15, 10.22], [-8.08, 4.99, 11.39], [-6.06, 3.62, 12.27], [-4.07, 2.23, 13.15], [-6.06, 5.11, 14.34], [-6.06, 2.56, 14.97], [-4.03, 1.05, 15.57], [-8.12, 3.66, 16.23], [-6.06, 1.37, 17.41], [-8.29, 0.18, 18.11], [-2.02, 0.59, 7.32], [-4.04, 3.58, 8.26], [-4.04, 1.03, 9.04], [-2.02, 4.71, 9.77], [-2.02, 2.15, 10.22], [-4.04, 4.99, 11.39], [-2.02, 3.62, 12.27], [-0.01, 2.23, 13.06], [-2.04, 5.14, 14.27], [-2.01, 2.56, 14.78], [-16.14, 1.06, 15.46], [-4.0, 3.66, 16.23], [-1.84, 1.43, 17.18], [-3.82, 0.19, 18.11], [-14.14, 0.59, 7.32], [-0.0, 3.58, 8.26], [-0.0, 1.03, 9.04], [-14.14, 4.71, 9.77], [-14.14, 2.15, 10.22], [-0.0, 4.99, 11.39], [-14.14, 3.62, 12.27], [-12.11, 2.23, 13.06], [-14.14, 5.14, 14.23], [-14.14, 2.55, 14.71], [-12.14, 1.06, 15.46], [-16.14, 3.71, 16.11], [-14.14, 1.48, 17.13], [-16.02, 0.06, 18.12], [-14.13, 0.67, 31.12], [-12.51, 3.27, 30.29], [-12.5, 0.67, 28.48], [-10.89, 3.28, 27.6], [-14.12, 0.67, 25.74], [-12.5, 3.27, 24.8], [-12.5, 0.59, 22.87], [-10.86, 3.2, 21.99], [-14.12, 0.41, 20.04], [-12.4, 2.96, 19.2], [-1.2, 0.67, 31.12], [-15.74, 3.27, 30.29], [-15.73, 0.67, 28.48], [-14.12, 3.28, 27.6], [-1.19, 0.67, 25.74], [-15.73, 3.27, 24.8], [-15.73, 0.59, 22.87], [-14.11, 3.16, 21.97], [-1.36, 0.56, 20.15], [-15.84, 2.98, 19.21], [-4.43, 0.67, 31.12], [-2.81, 3.27, 30.29], [-2.8, 0.67, 28.48], [-1.19, 3.28, 27.6], [-4.42, 0.67, 25.74], [-2.8, 3.27, 24.8], [-2.78, 0.68, 22.98], [-1.2, 3.21, 22.0], [-4.53, 0.96, 20.36], [-2.91, 3.29, 19.25], [-7.67, 0.67, 31.12], [-6.04, 3.27, 30.29], [-6.04, 0.67, 28.48], [-4.42, 3.28, 27.6], [-7.65, 0.67, 25.74], [-6.03, 3.27, 24.8], [-6.03, 0.75, 23.08], [-4.47, 3.44, 22.02], [-7.55, 0.93, 20.37], [-6.04, 3.89, 18.94], [-10.9, 0.67, 31.12], [-9.28, 3.27, 30.29], [-9.27, 0.67, 28.48], [-7.65, 3.28, 27.6], [-10.88, 0.67, 25.74], [-9.27, 3.27, 24.8], [-9.29, 0.67, 22.98], [-7.59, 3.43, 22.02], [-10.72, 0.54, 20.14], [-9.15, 3.26, 19.25]], "largest_force_eV_per_A": 0.03}, "notes_on_the_results": {"warnings": ["Alone, the slab of Ni₃Sn₄ has rearranged, moving an atom of Ni by 2.5 Å. Its bare levels are that slab's, and the work is measured against it.", "The method joins the film to the table's slab again only where under 0.5 J/m² of work is left, so this joined cell is the search's own, and may not be the lowest. A lower one would have a higher work, and could have another line-up and dipole.", "The comparison with measurements had each search's own bare slabs and joined cell, so it doesn't test a work that is found this way."]}, "run_times": ["structure search with the learned potential PET-MAD and D3 (106 atoms): 163 s on 16 vCPUs (AMD EPYC).", "r²SCAN+rVV10 relaxation of a slab in our DFT code, 7 runs (50 to 106 atoms): 63 to 517 s each on 16 vCPUs (AMD EPYC, Intel Xeon).", "r²SCAN+rVV10 single point of a slab in our DFT code, 7 runs (50 to 106 atoms): 52 to 304 s each on 16 vCPUs (AMD EPYC).", "r²SCAN+rVV10 single point of the table's slab in our DFT code (56 atoms): 63 s on 16 vCPUs (AMD EPYC)."]}